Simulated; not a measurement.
{"formula": "AuNp(PO4)2", "space_group": "P-1", "property": "magnetic ordering temperature, exchange couplings and magnons", "method": {"name": "r²SCAN+U (U = 1 eV on Np) fit to collinear orders' energies, with a classical Monte Carlo", "program": "The DFT code and UppASD 6.0.2", "known_error": "Our tests had too few crystals with such spins to give its error."}, "notes": ["These values belong to the calculated collinear order, which may well not be the real one, and another order would have others.", "The couplings are from the energies of collinear orders, with the relaxed crystal held. 14 runs were made, in cells of up to 24 atoms. The k-meshes have 48 to 60 points.", "The Curie–Weiss temperature is much rougher than an ordering temperature, and can have the wrong sign where couplings compete.", "With the same couplings, quantum spins S would have mean-field and Curie–Weiss temperatures (S + 1)/S times as large as these classical ones.", "With a U the couplings and magnons may still be too strong. Classical spins order too low, which can hide that in the temperature.", "The remaining notes are on the crystal's structure and ground state.", "The ground state's moments on neptunium are the spins alone, without the orbital moments that spin–orbit coupling brings. The real moments on neptunium, and their order, may be quite different, or they may vanish.", "An order of f orbitals can distort a crystal far more here than it really does.", "The ground state's two gaps alone don't show whether spin–orbit coupling has inverted the bands.", "With spin–orbit coupling a gap in r²SCAN+U is usually too narrow, unless the bands are inverted, so it needn't be nearer the real one than the gap without.", "r²SCAN+U can choose the wrong magnetic order, or give one to a crystal that really has none."], "caution": "Some of these results are doubtful; see the notes after them.", "values": {"curie_temperature_K": null}, "structure": {"cell": {"a": 5.298, "b": 5.5, "c": 8.443, "alpha": 76.37, "beta": 76.74, "gamma": 62.24}, "sites": [["Au", "1a", 0, 0, 0], ["Np", "1b", 0, 0, 0.5], ["P", "2i", 0.2979, 0.299, 0.7081], ["O", "2i", 0.1757, 0.2589, 0.8864], ["O", "2i", 0.1815, 0.2052, 0.5927], ["O", "2i", 0.2302, 0.6079, 0.6491], ["O", "2i", 0.3686, 0.8706, 0.3158]], "relaxed_in": "r²SCAN+U (U = 1 eV on Np)", "starting_structure": "a calculated one from the Alexandria database"}, "ground_state": {"method": "r²SCAN+U", "program": "dft", "energy_above_hull_meV_per_atom": 102, "magnetic_order": "ferromagnetic", "kind_of_order_is_decided_in_this_method": false}, "notes_on_the_results": {"notes": ["Because of the f moments of Np, none of the figures below is given as a value.", "They are fitted to E = −Σ J e·e over pairs of unit vectors, so a positive J favours parallel spins. There are 6 couplings, out to 8.9 Å, which take in those of longer bonds. Of the couplings, 1 is too small to tell from none, and taken as none. The fit misses the energies by 0.02 meV per spin, where those energies span 1.4 meV per spin. So large a misfit could hide weak couplings that matter, so the results are rough. The spins are Np 2.0 μB, by the orders' net moments. Spin–orbit coupling is left out, and the functional describes the f moments of Np badly, so what follows may be far from the truth.", "The chief couplings in meV, each with the first atom's number of such neighbours: Np–Np +0.26 (2 at 5.30 Å), +0.38 (2 at 5.50 Å), +0.06 (2 at 5.58 Å), +0.07 (2 at 8.44 Å), +0.03 (2 at 8.88 Å).", "All of one atom's couplings add up to: Np +1.59 meV.", "In the model this order is stable against every small turn, so no spiral, canting or other order lies lower.", "In a classical Monte Carlo (UppASD) it orders at 4.2 K, against 6.1 K in mean field. The Curie–Weiss temperature is +6.1 K for these classical spins.", "Magnons, by UppASD's linear spin-wave theory without anisotropy: their band is 2.8 meV wide, and the stiffness D of ħω = Dq² is 8.4 meV Å², the geometric mean of three principal values that run from 5.9 to 15. That is an exchange stiffness A of 0.03 pJ/m.", "The remaining notes are on the crystal's structure and ground state.", "The crystal's relaxation began in space group C2/m with 12 atoms in the primitive cell, and didn't keep that symmetry.", "The magnetic order is undecided, since the lowest states are too close to rank with confidence."]}, "run_times": {"this_property": ["r²SCAN+U single point, 14 runs (24 atoms, spin-polarised): from 47 s to 1.9 min (both of those: 48 k-points) on 16 vCPUs (Intel Xeon), summing to 18 min.", "UppASD, classical Heisenberg Monte Carlo temperature scan with the model's ground state and spin waves (1 spin and 5 couplings per cell, supercells of some thousands of spins): 15 s on 16 vCPUs (Intel Xeon).", "Together these used 4.9 vCPU-hours."]}}